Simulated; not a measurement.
{"material": "amorphous SiO₂/largely crystalline HfO₂ with an oxide layer of 75% Sr and 25% Ba", "family": "dipole layers between amorphous silica and largely crystalline hafnia", "design": {"dopant": "Ba", "codopant": "Sr", "share": 75}, "added_cations_1e14_per_cm2": {"Ba": 1.81, "Sr": 5.44}, "method": "Learned potentials made this structure. NEP89 quenched the two films, and PET-MAD relaxed them, and then, with every mass set to 25 u, melted the middle of the stack at 5000 K, held it at 3200 K for 4.5 ps, cooled it to 1400 K in 9 ps and then to 100 K, and relaxed it. r²SCAN at 500 eV (PAW, Γ point, dipole correction) then relaxed it for up to 12 steps, towards 0.12 eV/Å. Atoms tagged 0 stayed where the potentials put them, and those tagged 2 moved as one body. The undoped stacks' and crystalline oxides' values were calculated beforehand in the DFT code, with the same PAW files. A threshold shift is the vacuum step of a blank, which is the same stack with a layer of HfO₂, less this stack's.", "check_against_measurements": "This method missed its check: for six elements, differences between mean shifts were 0.32 V off, where 0.25 was allowed and predicting no change gives 0.44. That supports a large change's direction, and not its size. The other quantities are unchecked. No measured shift was compared for Ba. Measured with Sr alone, in other stacks: the most negative of five caps of unknown dose (Kirsch et al., Applied Physics Letters, 2008), whose shifts were 0.25 to 0.6 V in size (Sivasubramani et al., VLSI Symposium 2007).", "limits": "There is no silicon channel, gate metal or fixed charge, and the layer was put at the interface by hand. The potentials have no explicit long-range electrostatics. PET-MAD's energies favour large dipoles more than r²SCAN's do, so it probably exaggerates differences between layers. The slab's free faces can set its gap. The melt's height is fixed by an assumed volume for each oxide, which the added thickness mostly repeats.", "note": "This is one small glass. Its step scatters from glass to glass by 0.6 to 1.2 V, depending on the layer, so only the mean of many is a prediction. A state's shares are as the DFT code divides it among the atoms, and another division would give other shares.", "zero_of_the_shifts": "The blank only adds HfO₂ to HfO₂, which should shift nothing, yet its vacuum step lies 0.26 ± 0.05 V from that of the stack with no layer, for an unknown cause. So the zero of these shifts is unsure by about that much, and those from the blank were mostly more negative than the measured ones.", "threshold_shift_of_all_cells_V": {"mean": -1.08, "standard_error": 0.088, "cells": 127, "mean_from_the_stack_with_no_layer": -0.823}, "r2SCAN": {"vacuum_step_hafnia_less_silica_eV": -1.956, "slab_gap_eV": 3.689, "highest_filled_state_shares": {"O": 0.94, "Si": 0.04, "Hf": 0.0, "Sr": 0.0, "Ba": 0.02}, "lowest_empty_state_shares": {"O": 0.4, "Si": 0.0, "Hf": 0.6, "Sr": 0.0, "Ba": 0.0}, "threshold_shift_V": 0.098, "largest_force_left_eV_per_angstrom": 0.108, "dopants": {"Ba": {"effective_coordination_number": 2.78, "oxygen_bond_angstrom": 2.563, "share_of_its_oxygens_on_Si": 1.0, "share_of_its_oxygens_on_Hf": 0.17}, "Sr": {"effective_coordination_number": 5.8, "oxygen_bond_angstrom": 2.553, "share_of_its_oxygens_on_Si": 0.74, "share_of_its_oxygens_on_Hf": 0.52}}, "Si_O_Si_bridges": 38, "oxygens_on_one_Si": 20, "O_O_bonds": 0}, "structure_from_the_learned_potentials": {"cell_angstrom": [10.5, 10.5, 30.0], "elements": "O O Si O Si O O O O O Si Si O O O O O O O Si O O Si O O O O O Si O O O O Si O Si O Si O O Si O O O Si O O O Si O Si Si Si Si Si O O O O O O O O O Si Si Si Si O Si O Si Hf O O O Hf Hf O O O O O O Hf Hf O O O O O O O O O O O O O O O Hf Hf O O Hf Hf O O Hf Hf O O O Hf O O Hf Hf Hf O Hf O O O O O Hf O O Hf Hf O Hf O O O O Hf Hf O O Hf Hf O O Sr O Sr Sr Sr Sr Ba Sr Ba O O O O O", "tags": "0001001101111000001110110011010100000101011001001011111111001111100000001122122121212221211112212222221121111222212211221121211222112111121211121111111111111111", "positions_angstrom": [[3.497, 2.172, 6.589], [4.709, 10.22, 8.916], [0.591, 2.062, 8.951], [8.015, 4.366, 11.123], [2.102, 1.363, 6.6], [1.678, 7.81, 5.492], [0.792, 2.049, 10.572], [3.746, 5.865, 10.831], [9.574, 1.588, 8.608], [6.773, 0.592, 18.881], [6.919, 3.965, 10.049], [1.516, 1.771, 15.633], [4.234, 4.457, 13.146], [1.025, 2.388, 5.934], [9.637, 4.157, 6.682], [4.038, 8.484, 6.144], [7.383, 0.137, 8.558], [5.687, 0.768, 6.749], [5.259, 7.978, 10.802], [4.086, 4.462, 11.55], [10.076, 6.408, 10.838], [10.448, 8.305, 9.224], [4.624, 1.005, 9.86], [7.9, 7.854, 10.146], [1.365, 6.654, 7.872], [8.922, 6.267, 8.303], [6.983, 9.344, 12.195], [2.449, 7.977, 10.157], [2.509, 8.99, 6.25], [8.373, 0.675, 10.965], [2.26, 10.498, 5.724], [5.499, 3.89, 10.947], [4.19, 7.248, 8.52], [8.236, 1.189, 9.426], [9.948, 6.637, 5.957], [6.011, 10.142, 7.891], [7.526, 5.428, 6.263], [3.967, 7.288, 10.109], [5.747, 3.474, 6.664], [5.683, 0.889, 11.062], [4.978, 2.168, 7.204], [1.289, 3.305, 15.189], [2.221, 1.385, 12.809], [4.911, 2.234, 8.847], [9.001, 5.64, 6.811], [7.062, 6.816, 12.499], [5.216, 6.1, 6.624], [1.629, 1.094, 8.148], [7.43, 1.363, 14.828], [0.963, 3.523, 8.311], [7.02, 0.424, 11.869], [9.315, 7.139, 9.657], [0.296, 7.011, 15.482], [2.25, 1.986, 11.353], [6.821, 7.898, 11.378], [2.798, 3.51, 11.202], [6.913, 1.34, 13.177], [3.155, 0.99, 10.464], [6.573, 4.87, 8.717], [2.074, 9.091, 7.802], [9.735, 6.039, 14.704], [7.367, 2.539, 9.432], [3.017, 1.296, 15.821], [10.002, 8.441, 15.823], [7.904, 1.729, 18.463], [6.244, 4.941, 7.11], [4.938, 7.596, 7.152], [1.471, 7.997, 8.798], [6.199, 8.6, 7.424], [1.042, 6.544, 6.273], [1.518, 5.007, 5.989], [0.704, 3.779, 6.709], [9.623, 9.138, 20.267], [10.097, 9.931, 18.448], [6.325, 6.538, 22.693], [9.825, 4.015, 22.503], [6.291, 3.84, 20.315], [8.075, 5.423, 22.985], [8.071, 9.302, 24.439], [8.182, 10.371, 20.93], [6.325, 4.014, 22.502], [9.404, 1.899, 19.208], [2.825, 6.538, 22.695], [2.723, 0.192, 18.816], [4.574, 5.424, 22.985], [1.073, 0.175, 22.971], [8.078, 6.863, 24.505], [0.814, 6.271, 16.894], [9.824, 1.295, 22.685], [4.52, 6.393, 17.233], [1.583, 7.305, 14.54], [0.99, 10.147, 20.727], [4.555, 2.845, 19.916], [4.572, 9.303, 24.443], [4.575, 6.862, 24.508], [1.114, 5.142, 20.853], [6.322, 9.266, 22.49], [4.573, 4.049, 24.454], [9.825, 6.541, 22.683], [4.573, 1.607, 24.5], [9.825, 9.269, 22.488], [6.326, 8.013, 24.076], [6.057, 5.136, 16.816], [4.594, 0.033, 20.896], [2.825, 9.264, 22.489], [9.79, 10.424, 16.305], [9.625, 3.556, 20.476], [1.191, 2.594, 20.202], [0.691, 1.571, 17.102], [1.074, 5.423, 22.984], [9.825, 8.011, 24.07], [1.075, 4.049, 24.456], [1.074, 1.607, 24.502], [8.061, 2.871, 14.81], [2.825, 8.012, 24.076], [2.824, 1.29, 22.684], [10.058, 7.287, 19.653], [4.277, 6.488, 19.165], [9.825, 2.757, 24.083], [6.324, 2.756, 24.082], [7.714, 8.225, 19.627], [0.879, 0.984, 19.013], [8.073, 4.049, 24.458], [8.14, 5.205, 20.818], [2.823, 4.014, 22.5], [7.832, 2.722, 20.824], [4.844, 3.721, 16.2], [4.573, 0.174, 22.97], [1.07, 6.862, 24.506], [6.324, 1.29, 22.687], [8.239, 6.31, 19.088], [2.861, 3.792, 20.444], [8.074, 1.607, 24.504], [3.03, 9.382, 20.257], [6.206, 5.574, 19.07], [9.853, 4.768, 18.848], [2.424, 7.547, 19.493], [1.073, 9.302, 24.442], [1.023, 6.068, 18.956], [8.074, 0.177, 22.97], [4.856, 8.357, 19.688], [8.018, 5.921, 17.197], [6.378, 9.686, 20.273], [2.824, 2.756, 24.08], [0.601, 0.564, 14.913], [4.442, 5.264, 20.881], [9.595, 4.039, 16.336], [6.261, 5.961, 15.112], [6.768, 4.545, 13.272], [7.718, 7.753, 14.664], [4.729, 1.648, 17.545], [3.073, 5.298, 15.382], [1.206, 9.399, 13.002], [4.388, 2.057, 14.103], [10.304, 4.61, 12.288], [8.455, 1.31, 16.997], [2.764, 4.951, 18.791], [7.065, 3.154, 18.35], [8.37, 10.473, 14.862], [6.035, 1.107, 15.569]]}, "structure_after_r2SCAN": {"cell_angstrom": [10.5, 10.5, 30.0], "elements": "O O Si O Si O O O O O Si Si O O O O O O O Si O O Si O O O O O Si O O O O Si O Si O Si O O Si O O O Si O O O Si O Si Si Si Si Si O O O O O O O O O Si Si Si Si O Si O Si Hf O O O Hf Hf O O O O O O Hf Hf O O O O O O O O O O O O O O O Hf Hf O O Hf Hf O O Hf Hf O O O Hf O O Hf Hf Hf O Hf O O O O O Hf O O Hf Hf O Hf O O O O Hf Hf O O Hf Hf O O Sr O Sr Sr Sr Sr Ba Sr Ba O O O O O", "tags": "0001001101111000001110110011010100000101011001001011111111001111100000001122122121212221211112212222221121111222212211221121211222112111121211121111111111111111", "positions_angstrom": [[3.497, 2.172, 6.589], [4.709, 10.22, 8.916], [0.591, 2.062, 8.951], [8.01, 4.382, 11.112], [2.102, 1.363, 6.6], [1.678, 7.81, 5.492], [0.782, 2.05, 10.567], [3.738, 5.891, 10.804], [9.574, 1.588, 8.608], [6.605, 0.71, 18.76], [6.918, 3.968, 10.041], [1.38, 1.866, 15.493], [4.18, 4.493, 13.098], [1.025, 2.388, 5.934], [9.637, 4.157, 6.682], [4.038, 8.484, 6.144], [7.383, 0.137, 8.558], [5.687, 0.768, 6.749], [5.25, 8.012, 10.805], [4.071, 4.483, 11.501], [10.071, 6.422, 10.84], [10.448, 8.305, 9.224], [4.608, 1.006, 9.852], [7.901, 7.876, 10.133], [1.365, 6.654, 7.872], [8.922, 6.267, 8.303], [6.979, 9.368, 12.184], [2.453, 8.0, 10.152], [2.509, 8.99, 6.25], [8.359, 0.695, 10.974], [2.26, 10.498, 5.724], [5.494, 3.91, 10.934], [4.19, 7.248, 8.52], [8.236, 1.189, 9.426], [9.948, 6.637, 5.957], [6.011, 10.142, 7.891], [7.526, 5.428, 6.263], [3.967, 7.319, 10.1], [5.747, 3.474, 6.664], [5.662, 0.892, 11.056], [4.978, 2.168, 7.204], [1.136, 3.396, 15.035], [2.195, 1.44, 12.801], [4.911, 2.234, 8.847], [9.001, 5.64, 6.811], [7.049, 6.843, 12.476], [5.216, 6.1, 6.624], [1.629, 1.094, 8.148], [7.332, 1.417, 14.822], [0.963, 3.523, 8.311], [6.996, 0.452, 11.868], [9.312, 7.144, 9.651], [0.21, 7.08, 15.37], [2.244, 2.003, 11.332], [6.82, 7.926, 11.356], [2.808, 3.511, 11.129], [6.86, 1.389, 13.156], [3.145, 0.978, 10.474], [6.573, 4.87, 8.717], [2.074, 9.091, 7.802], [9.622, 6.114, 14.632], [7.365, 2.539, 9.437], [2.878, 1.405, 15.723], [9.963, 8.529, 15.704], [7.746, 1.832, 18.325], [6.244, 4.941, 7.11], [4.938, 7.596, 7.152], [1.471, 7.997, 8.798], [6.199, 8.6, 7.424], [1.042, 6.544, 6.273], [1.518, 5.007, 5.989], [0.704, 3.779, 6.709], [9.444, 9.252, 20.143], [9.935, 10.047, 18.333], [6.147, 6.642, 22.562], [9.647, 4.119, 22.372], [6.138, 3.945, 20.192], [7.897, 5.527, 22.854], [7.893, 9.406, 24.307], [8.002, 10.483, 20.802], [6.147, 4.118, 22.37], [9.243, 2.026, 19.067], [2.647, 6.641, 22.563], [2.549, 0.296, 18.686], [4.396, 5.528, 22.854], [0.895, 0.279, 22.839], [7.9, 6.967, 24.374], [0.714, 6.351, 16.782], [9.646, 1.398, 22.554], [4.368, 6.48, 17.109], [1.492, 7.334, 14.412], [0.815, 10.274, 20.605], [4.389, 2.961, 19.81], [4.394, 9.407, 24.311], [4.397, 6.966, 24.377], [0.942, 5.257, 20.725], [6.144, 9.37, 22.358], [4.395, 4.153, 24.323], [9.647, 6.644, 22.552], [4.394, 1.711, 24.368], [9.647, 9.373, 22.356], [6.147, 8.116, 23.944], [5.914, 5.214, 16.724], [4.42, 0.139, 20.764], [2.647, 9.368, 22.357], [9.69, 10.501, 16.193], [9.475, 3.673, 20.344], [1.024, 2.713, 20.071], [0.561, 1.688, 16.974], [0.895, 5.527, 22.852], [9.647, 8.115, 23.939], [0.897, 4.153, 24.324], [0.896, 1.71, 24.37], [7.946, 2.937, 14.788], [2.647, 8.116, 23.944], [2.646, 1.394, 22.552], [9.893, 7.411, 19.526], [4.114, 6.599, 19.03], [9.646, 2.86, 23.952], [6.146, 2.86, 23.95], [7.547, 8.34, 19.504], [0.711, 1.099, 18.892], [7.895, 4.153, 24.326], [7.971, 5.322, 20.693], [2.645, 4.117, 22.368], [7.681, 2.845, 20.708], [4.712, 3.79, 16.123], [4.395, 0.278, 22.838], [0.892, 6.966, 24.374], [6.146, 1.394, 22.556], [8.079, 6.43, 18.972], [2.698, 3.908, 20.314], [7.896, 1.711, 24.372], [2.859, 9.492, 20.122], [6.049, 5.688, 18.955], [9.69, 4.892, 18.723], [2.261, 7.659, 19.369], [0.895, 9.406, 24.31], [0.87, 6.195, 18.84], [7.896, 0.281, 22.838], [4.68, 8.48, 19.539], [7.869, 6.068, 17.076], [6.203, 9.796, 20.14], [2.646, 2.86, 23.948], [0.479, 0.652, 14.786], [4.268, 5.385, 20.754], [9.484, 4.14, 16.264], [6.102, 6.022, 15.017], [6.723, 4.581, 13.225], [7.627, 7.787, 14.636], [4.556, 1.709, 17.462], [2.974, 5.37, 15.242], [1.165, 9.438, 12.93], [4.321, 2.125, 14.049], [10.276, 4.6, 12.282], [8.309, 1.378, 16.877], [2.6, 5.067, 18.671], [6.919, 3.266, 18.229], [8.252, 10.513, 14.804], [5.922, 1.156, 15.531]]}, "run_times": ["melt and quench of 2 cells with the learned potential PET-MAD, 64 runs (160 atoms): 2,636 to 7,212 s each on 4 vCPUs (AMD EPYC, Intel Xeon).", "r²SCAN relaxation, 127 runs (160 atoms): 93 to 1,221 s each on 16 vCPUs (AMD EPYC, Intel Xeon).", "HSE06 single point, 4 runs (160 atoms): 686 to 1,504 s each on 16 vCPUs (AMD EPYC, Intel Xeon)."]}